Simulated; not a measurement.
{"formula": "HfMnIr2", "space_group": "Pmmm", "property": "Bader charges", "method": {"name": "r²SCAN, with Bader's analysis of the density", "program": "our DFT code", "known_error": "In our tests on over 100 crystals, our DFT code's and VASP's mean charges of an element differed by 0.01 e in the median, and by about 0.3 e at most, in perchlorates, where our DFT code's match a calculation with all the electrons."}, "notes": ["A Bader charge is not an oxidation state: in a salt it's usually smaller, and in an alloy it also counts how the atoms share the space.", "Our own script averages the atoms' charges, and gives any maximum of the density on a bond between two like atoms of a non-metal or metalloid to those atoms.", "Electrons between the atoms, as in an electride, count as an atom's unless the density has a maximum there.", "The values leave out spin–orbit coupling.", "The remaining notes are on the crystal's structure and ground state.", "r²SCAN can give a metal moments that are too large, or that the real one lacks, and can choose the wrong order."], "caution": "The crystal's structure or ground state is in some doubt; see the notes after the results.", "values": {"mean_charges_e": {"Hf": 1.8, "Mn": 0.89, "Ir": -1.35}, "mean_basin_volumes_Å3": {"Hf": 11.7, "Mn": 10.3, "Ir": 20.5}}, "structure": {"cell": {"a": 3.067, "b": 3.457, "c": 5.938}, "sites": [["Hf", "1a", 0, 0, 0], ["Mn", "1c", 0, 0, 0.5], ["Ir", "2t", 0.5, 0.5, 0.2605]], "relaxed_in": "r²SCAN", "starting_structure": "a calculated one from the Alexandria database"}, "ground_state": {"method": "r²SCAN", "program": "our DFT code", "energy_above_hull_meV_per_atom": 45, "magnetic_order": "antiferromagnetic"}, "notes_on_the_results": {"notes": ["The remaining notes are on the crystal's structure and ground state.", "The crystal's relaxation began in space group P4/mmm with 4 atoms in the primitive cell, and didn't keep that symmetry.", "The crystal lies 45 meV per atom above another structure of this formula, one from OQMD in space group P4/mmm.", "Against the structure on which the magnetic orders were first compared, the lowest one's relaxation strains the crystal by up to 6.8%."]}, "run_times": {"this_property": ["Our DFT code, r²SCAN single point with Bader charges (8 atoms, 720 k-points, spin-polarised): 57 s on 16 vCPUs (Intel Xeon)."]}}